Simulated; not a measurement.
{"formula": "ScNi9Zn2", "space_group": "P4/mmm", "property": "orbital make-up of the electronic states", "method": {"name": "r²SCAN, with Löwdin's projections of the states", "program": "our DFT code", "known_error": "In our tests on 61 crystals, our DFT code and VASP agreed within 0.05 eV on a centre and 1 point on a share nine times in ten, but another choice of orbitals often changes a share by 10 to 60% of itself, and typically moves a centre by 0.1 eV, or by 0.3 for an early metal's d and 0.7 for a metal's p."}, "notes": ["Our DFT code projects the states on free atoms' orbitals, made orthogonal by Löwdin's method, and our own script averages over energy, so counts and shares are approximate.", "A shell's centre is the mean energy of the middle 80% of its filled states, over all its element's atoms, and its marks are the means around their 10% and 90% points. Its count includes its share of the bonds, so a formally empty shell has one too.", "In our tests against measurement (in arXiv:1505.05245 and arXiv:2007.11150), r²SCAN put the d states of Zn and Cd 1.6 to 3.2 eV too high.", "Energies are from the Fermi level, and states are counted down to −12 eV, or −17 for Sc 3d and Zn 3d. A shell may have gaps between its marks, so its centre is a mean and needn't be a level. Weight in a distant band can pull a mark far out, and the centre too.", "Densities of states are of both spins, and are converged to about 5%, except beside narrow peaks and in dips. Those at the Fermi level are averaged over about 0.1 eV, so beside a steep edge they take in its tail.", "The rest of the states lies in shells that aren't named, such as most elements' outer s, or in no orbital, as between the atoms. Most metals' empty p shells aren't projected on, so their neighbours' counts and shares take in part of that weight.", "The d shell of Sc is wide enough to take in part of the neighbours' states, so its weight in the filled states and at the Fermi level can be too high.", "The remaining notes are on the crystal's structure and ground state.", "r²SCAN can give a metal moments that are too large, or that the real one lacks, and can choose the wrong order."], "values": {"filled_shells": {"Sc 3d": {"electrons_per_atom": 2.1, "centre_eV": -2.53, "lower_mark_eV": -4.3, "upper_mark_eV": -0.7}, "Ni 3d": {"electrons_per_atom": 8.9, "centre_eV": -1.87, "lower_mark_eV": -3.5, "upper_mark_eV": -0.6}, "Zn 3d": {"electrons_per_atom": 10.0, "centre_eV": -7.2, "lower_mark_eV": -7.4, "upper_mark_eV": -6.5}}, "states_at_the_fermi_level_per_eV_per_atom": 0.68, "mean_states_per_eV_per_atom_in_ranges_from_the_fermi_level": {"−1.5 to 0 eV": 2.02, "−0.3 to 0 eV": 0.72, "0 to 0.3 eV": 0.61, "0 to 1.5 eV": 0.42}, "shares_at_the_fermi_level_percent": {"Ni 3d": 77, "Sc 3d": 4, "Zn 3d": 1, "the rest": 19}, "states_at_the_fermi_level_per_eV_per_atom_of_its_element": {"Sc 3d": 0.29, "Ni 3d": 0.69, "Zn 3d": 0.026}}, "structure": {"cell": {"a": 3.6, "c": 10.631}, "sites": [["Sc", "1a", 0, 0, 0], ["Ni", "1c", 0.5, 0.5, 0], ["Ni", "2e", 0, 0.5, 0.5], ["Ni", "2h", 0.5, 0.5, 0.3368], ["Ni", "4i", 0, 0.5, 0.1779], ["Zn", "2g", 0, 0, 0.3396]], "relaxed_in": "r²SCAN", "starting_structure": "a calculated one from the Alexandria database"}, "ground_state": {"method": "r²SCAN", "program": "our DFT code", "energy_above_hull_meV_per_atom": 44, "magnetic_order": "ferromagnetic"}, "notes_on_the_results": {"notes": ["Within 1.5 eV of the Fermi level the density of states, per eV and atom and averaged over about 0.1 eV, is highest (2.99) at −1.30 eV. Within 1.5 eV of the Fermi level it is lowest (0.21) at +0.80 eV."]}, "run_times": {"this_property": ["Our DFT code, r²SCAN single point with density of states (12 atoms, 400 k-points, 2,268-point k-mesh for the density of states, spin-polarised): 1.9 min on 16 vCPUs (Intel Xeon)."]}}